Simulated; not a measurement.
{"formula": "Sc3Mg2Ag", "space_group": "P4/mmm", "property": "magnetic ground state among collinear orders", "method": {"name": "r²SCAN", "program": "dft", "known_error": "On metals with no moment on V to Ni or in an f shell in our tests, it told rightly whether a magnet has a net moment or is an antiferromagnet in 4 of 7, gave moments to 7 of 18 that have no magnetic order, and made weak magnets' moments several times too large. Its competing phases and elements may have used any of our builds. Put on one zero, their energies agreed within 0.13 meV per atom in nine of ten, but about one magnetic run in fifty ended in another state."}, "notes": ["The moments are spins alone, and a site's is that within a sphere whose radius is about 0.4 of its atom's shortest bond.", "A label such as Sc1 counts that element's sites, in the structure's order."], "caution": "Some of these results are doubtful; see the notes after them.", "structure": {"cell": {"a": 3.512, "c": 10.738}, "sites": [["Sc", "1a", 0, 0, 0], ["Sc", "2g", 0, 0, 0.3481], ["Mg", "2h", 0.5, 0.5, 0.1707], ["Ag", "1d", 0.5, 0.5, 0.5]], "relaxed_in": "r²SCAN", "starting_structure": "a calculated one from the Alexandria database"}, "values": {"magnetic_order": "ferromagnetic", "kind_of_order_is_decided_in_this_method": false, "net_moment_μB_per_formula_unit": 0.27, "magnetisation_T": 0.023, "site_moments_μB": {"Sc1": 0.18}, "spin_polarisation_at_fermi_level_percent": -6, "list_of_orders": [{"order": "parallel spins", "energy_meV_per_magnetic_atom": 0}, {"order": "spins opposed in all of the Sc1–Sc1 pairs at 10.74 Å", "energy_meV_per_magnetic_atom": 0.6}, {"order": "no moments", "energy_meV_per_magnetic_atom": 13.1}]}, "ground_state": {"method": "r²SCAN", "program": "dft", "energy_above_hull_meV_per_atom": 6}, "notes_on_the_results": {"notes": ["By their coarse meshes of k-points, the list's energies can be several meV off.", "The polarisation is averaged over about 0.1 eV, and is negative since it favours the minority spin.", "The magnetic order is undecided, since the lowest states are too close to rank with confidence. The values are for one of them. DFT often gives a metal weak moments that the real one lacks, so this one's may not be real.", "This is the lowest state found from eight collinear starts. The list's distances and energies, per magnetic atom, are from rougher runs with fewer k-points, on the structure relaxed from parallel spins. With the full k-points, and relaxed only where that promised a gain, the best other state lies 0.3 meV per magnetic atom higher. The atoms that count as magnetic here are 1/3 of the Sc."]}}